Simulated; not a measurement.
{"formula": "ZrTiSi", "space_group": "P4/nmm", "property": "magnetic ordering temperature, exchange couplings and magnons", "method": {"name": "r²SCAN linear response, with a classical Monte Carlo", "program": "The DFT code and UppASD 6.0.2"}, "notes": ["The spins are turned slightly, with all the electrons free to relax, and the energy is mapped on E = −Σ J e·e over pairs of unit vectors, so a positive J favours parallel spins.", "The model leaves out anisotropy, which can hold a collinear order against a small gain.", "The Curie–Weiss temperature is much rougher than an ordering temperature, and can have the wrong sign where couplings compete.", "A coupling's neighbours are the number of such pairs that an atom of its first site has, on average.", "The remaining notes are on the crystal's structure and ground state.", "r²SCAN can give a metal moments that are too large, or that the real one lacks, and can choose the wrong order."], "caution": "Some of these results are doubtful; see the notes after them.", "structure": {"origin_choice": 2, "cell": {"a": 3.8, "c": 7.361}, "sites": [["Zr", "2c", 0.25, 0.25, 0.3588], ["Ti", "2a", 0.75, 0.25, 0], ["Si", "2c", 0.25, 0.25, 0.7422]], "relaxed_in": "r²SCAN", "starting_structure": "a calculated one from the Open Quantum Materials Database"}, "values": {"neel_temperature_K": null, "mean_field_temperature_K": null, "curie_weiss_temperature_K": 213, "model_keeps_the_order": false, "magnon_bandwidth_meV": null, "mean_spins_with_what_they_induce_μB": {"Ti": 0.82}, "chief_couplings": [{"pair": "Ti–Ti", "distance_Å": 2.69, "neighbours": 1, "spins": "parallel", "J_meV": 41.6}, {"pair": "Ti–Ti", "distance_Å": 2.69, "neighbours": 2, "spins": "parallel", "J_meV": 28.4}, {"pair": "Ti–Ti", "distance_Å": 2.69, "neighbours": 1, "spins": "opposed", "J_meV": 4.6}, {"pair": "Ti–Ti", "distance_Å": 3.8, "neighbours": 2, "spins": "parallel", "J_meV": -14.2}, {"pair": "Ti–Ti", "distance_Å": 3.8, "neighbours": 2, "spins": "opposed", "J_meV": -7.4}, {"pair": "Ti–Ti", "distance_Å": 5.37, "neighbours": 2, "spins": "opposed", "J_meV": -6.5}, {"pair": "Ti–Ti", "distance_Å": 5.37, "neighbours": 2, "spins": "parallel", "J_meV": 1.5}, {"pair": "Ti–Ti", "distance_Å": 6.01, "neighbours": 4, "spins": "opposed", "J_meV": 2.3}, {"pair": "Ti–Ti", "distance_Å": 6.01, "neighbours": 2, "spins": "opposed", "J_meV": 0.7}, {"pair": "Ti–Ti", "distance_Å": 6.01, "neighbours": 2, "spins": "parallel", "J_meV": -0.6}, {"pair": "Ti–Ti", "distance_Å": 7.84, "neighbours": 4, "spins": "parallel", "J_meV": -0.32}, {"pair": "Ti–Ti", "distance_Å": 7.84, "neighbours": 4, "spins": "half opposed", "J_meV": 0.12}, {"pair": "Ti–Ti", "distance_Å": 8.06, "neighbours": 1, "spins": "opposed", "J_meV": -4.3}, {"pair": "Ti–Ti", "distance_Å": 8.06, "neighbours": 3, "spins": "parallel", "J_meV": -0.8}]}, "ground_state": {"method": "r²SCAN", "program": "dft", "energy_above_hull_meV_per_atom": 9, "magnetic_order": "antiferromagnetic", "kind_of_order_is_decided_in_this_method": false}, "notes_on_the_results": {"notes": ["In this calculation it is a metal.", "All of one atom's couplings add up to: Ti +87.2 meV. In such a sum each counts as positive where it favours this order. The model fades them out between 12 and 24 Å, and each sum is of the faded ones, though the chief couplings are given whole. Pairs that the crystal's symmetry relates have different couplings in this order, which no Heisenberg model on a rigid lattice would give. One cause may be that the order strains the cell, so that the pairs' lengths differ from those listed by up to 0.06 Å. The couplings are therefore averaged for all but the magnons, and then add up to: Ti +43.1 meV. In the model, parallel spins lie 6.0 meV per spin below this order, with the structure held.", "Cooled in UppASD, the model ends in a spiral or canted state, 7.3 meV per spin below this order. That gain is 25.4% of the cooled state's energy. In that state the Ti–Ti pairs at 2.69 Å that are opposed in this order have a mean cosine of +0.78, and the Ti–Ti pairs at 3.80 Å that are opposed in this order have a mean cosine of +0.60.", "In a classical Monte Carlo (UppASD) the cooled state orders at 48 K, against 221 K in mean field. Since that state isn't the collinear order that was calculated, neither of its temperatures is given as a value. Couplings from small turns may not hold so far from the calculated order, so they suggest only that turning some spins would lower it. Many other orders have almost the same energy, and the order in which the simulated sample began may only be frozen in, so the Monte Carlo's figure is an upper bound.", "The response is on a k-mesh of 315 points, with a smearing of 0.1 eV.", "A metal's distant couplings converge slowly. In our test on 142 metals of up to 16 atoms, by the force theorem, a k-mesh 1.5 times as fine, with the couplings faded out by 36 Å, changed the mean-field temperature by a median 1%. It changed those stiffnesses and magnon speeds that we would give as values by a median 3%, and one in ten by over 14%, and it reversed the order's stability against small turns in 9 of the metals.", "The remaining notes are on the crystal's structure and ground state.", "The crystal lies 9 meV per atom above another structure of this formula, one from OQMD in space group P-62m.", "The magnetic order is undecided, since the lowest states are too close to rank with confidence.", "In its magnetic order, a distortion strains the crystal by up to 0.4% and shifts atoms by up to 0.01 Å, which is averaged out in the structure that is given."]}, "run_times": {"this_property": ["r²SCAN single point (24 atoms, 36 k-points, spin-polarised, light settings): 34 s on 4 vCPUs (AMD EPYC).", "r²SCAN single point with exchange couplings (24 atoms, 315 k-points, spin-polarised): 32 min on 16 vCPUs (Intel Xeon).", "UppASD, classical Heisenberg Monte Carlo temperature scan with the model's ground state and spin waves (8 spins and 4,280 couplings per cell, supercells of some thousands of spins): 13 min on 2 vCPUs (Intel Xeon).", "Together these used 9.1 vCPU-hours."]}}